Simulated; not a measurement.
{"formula": "KAgZn2Cl6", "space_group": "C2/c", "property": "spin–orbit splittings at the band edges", "method": {"name": "r²SCAN with spin–orbit coupling", "program": "dft", "known_error": "In our tests on 11 semiconductors with no atom heavier than tellurium, r²SCAN's split-off energies were typically 5% under the measured ones (in Carrier and Wei, arXiv:cond-mat/0403409), while its gaps are usually too narrow, and its spin splittings have had only one test against measurement (Sakano et al., arXiv:1205.3005)."}, "notes": ["The bands, and so the gap, were made self-consistent with spin–orbit coupling, with no atom moved.", "The crystal has an inversion, which with time reversal keeps every level twofold, so no band's spins are split.", "Coordinates of k are in the reciprocal axes of the conventional cell.", "The remaining notes are on the crystal's structure and ground state.", "r²SCAN+rVV10 puts Cu's and Ag's filled d levels too high, so such a compound's gap is typically 1 to 2 eV too narrow, and can close."], "values": {"r²SCAN_gap_without_the_coupling_eV": 3.29, "r²SCAN_gap_with_the_coupling_eV": 3.27, "valence_top_at": "zone-boundary point k = (0, 1, 0)", "conduction_bottom_at": "Γ", "valence_spin_splitting_meV": 0, "valence_spin_splitting_coefficient_α_eV_Å": 0, "conduction_spin_splitting_meV": 0, "conduction_spin_splitting_coefficient_α_eV_Å": 0}, "structure": {"cell": {"a": 12.746, "b": 13.045, "c": 6.438, "beta": 99.47}, "sites": [["K", "4e", 0, 0.102, 0.25], ["Ag", "4e", 0, 0.7155, 0.25], ["Zn", "8f", 0.1957, 0.4195, 0.2646], ["Cl", "8f", 0.1205, 0.2803, 0.1019], ["Cl", "8f", 0.1277, 0.0951, 0.6927], ["Cl", "8f", 0.1392, 0.4317, 0.5885]], "relaxed_in": "r²SCAN+rVV10", "starting_structure": "a calculated one from the Alexandria database"}, "ground_state": {"method": "r²SCAN+rVV10", "program": "dft", "energy_above_hull_meV_per_atom": 34, "magnetic_order": "none"}, "notes_on_the_results": {"notes": ["Without the coupling, neither edge is a threefold level that lies clear of the other bands, so no split-off energy is given."]}, "run_times": {"this_property": ["r²SCAN single point (20 atoms, 24 k-points): 24 s on 4 vCPUs (Intel Xeon).", "r²SCAN single point (20 atoms, 75 k-points): 15 s on 16 vCPUs (Intel Xeon).", "r²SCAN single point with band energies (20 atoms, 24 k-points, bands at 68 k-points): 23 s on 16 vCPUs (Intel Xeon).", "r²SCAN single point with band energies (20 atoms, 24 k-points, bands at 10 k-points): 35 s on 4 vCPUs (Intel Xeon).", "r²SCAN+SOC single point with band energies (20 atoms, 24 k-points, with a search for the band edges over many further k-points): 22 s on 16 vCPUs (Intel Xeon).", "Together these used 20 vCPU-minutes."]}}